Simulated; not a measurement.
{"formula": "YCoO3", "space_group": "Pnma", "property": "electric field gradients and quadrupole couplings", "method": {"name": "r²SCAN+U (U = 2.3 eV on Co)", "program": "dft", "known_error": "In our tests on 74 crystals, none a known magnet or with a U, 83 quadrupole couplings lay typically 10% from the measured ones, but small ones can be far off, and in four salts with nearly degenerate d orbitals Fe's Mössbauer splittings were mostly 1.6 to 3 times too large."}, "notes": ["The gradients are for atoms at rest. Vzz is the tensor's principal value of largest size. A coupling is the size of eQVzz/h, for the isotope's tabulated quadrupole moment Q (Stone, IAEA, INDC(NDS)-0833, 2021). A site's number counts its element's sites in the structure's order.", "The remaining notes are on the crystal's structure and ground state.", "A real form can lie above another if it is made at high pressure or temperature. DFT can also misrank two forms, as r²SCAN puts rutile above anatase, and hcp Co above bcc.", "In a compound of low-spin Fe, Co or Ni without moments, the gap in r²SCAN+U can be too wide as well as too narrow."], "caution": "Some of these results are doubtful; see the notes after them.", "values": {"sites": {"Y": {"Vzz_1e21_V_per_m2": -6.58, "asymmetry": 0.12}, "Co": {"Vzz_1e21_V_per_m2": -1.46, "asymmetry": 0.9, "Vzz_axis": "at 14° to its shortest bond (to O)", "isotope": "59Co", "quadrupole_coupling_size_MHz": 14.9, "highest_NQR_line_MHz": 2.91}, "O1": {"Vzz_1e21_V_per_m2": 9.84, "asymmetry": 0.33, "isotope": "17O", "quadrupole_coupling_size_MHz": 6.09, "highest_NQR_line_MHz": 1.79}, "O2": {"Vzz_1e21_V_per_m2": 10.0, "asymmetry": 0.08, "isotope": "17O", "quadrupole_coupling_size_MHz": 6.2, "highest_NQR_line_MHz": 1.86}}}, "structure": {"cell": {"a": 5.405, "b": 7.372, "c": 5.144}, "sites": [["Y", "4c", 0.0678, 0.25, 0.4825], ["Co", "4a", 0, 0, 0], ["O", "4c", 0.4737, 0.25, 0.5961], ["O", "8d", 0.2004, 0.5488, 0.6956]], "relaxed_in": "r²SCAN+U (U = 2.3 eV on Co)", "starting_structure": "a calculated one from the Materials Project"}, "ground_state": {"method": "r²SCAN+U", "program": "dft", "energy_above_hull_meV_per_atom": 17, "magnetic_order": "none"}, "notes_on_the_results": {"notes": ["By Löwdin's projections, Co's d orbitals hold 7.26 electrons, and dxy + dx²−y² − (dxz + dyz)/2 − dz² is −0.01, with z along the axis of Vzz. These counts move charge from anions to cations, so they compare only between sites with like neighbours, and to about 0.03 electron. A positive imbalance makes Vzz more positive, but uneven p orbitals, which aren't counted, often outweigh it.", "Where the asymmetry is near 1, Vzz's sign and axis say little.", "The remaining notes are on the crystal's structure and ground state.", "The crystal's relaxation began in space group P-1 with 20 atoms in the primitive cell, and ended within 0.03 Å of the higher symmetry of space group Pnma.", "The crystal lies 17 meV per atom above another structure of this formula, one from our own calculations in space group P2_1/m."]}, "run_times": {"this_property": ["r²SCAN+U single point with electric field gradients (20 atoms, 200 k-points): 29 s on 4 vCPUs (AMD EPYC).", "r²SCAN+U single point (20 atoms, 200 k-points): 38 s on 4 vCPUs (AMD EPYC).", "Together these used 4.5 vCPU-minutes."]}}